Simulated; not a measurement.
{"formula": "YMn2Al", "space_group": "Pmc2_1", "property": "magnetic ground state among collinear orders", "method": {"name": "r²SCAN", "program": "dft", "known_error": "On metals of V to Ni other than oxides and halides in our tests, it told rightly whether a magnet has a net moment or is an antiferromagnet in 82 of 96, made strong magnets' net moments 14% too large on average, and gave moments to 13 of 22 that have no magnetic order. Its competing phases and elements may have used any of our builds. Put on one zero, their energies agreed within 0.13 meV per atom in nine of ten, but about one magnetic run in fifty ended in another state."}, "notes": ["The moments are spins alone, and a site's is that within a sphere whose radius is about 0.4 of its atom's shortest bond.", "A label such as Mn2 counts that element's sites, in the structure's order.", "Plain r²SCAN's moments in the antiferromagnetic metals that we tested were about right where the measured ones are large, but 1 to 2 μB too high where those are about 2 μB or less. Plain r²SCAN also gives moments, small or large, to many metals that have no magnetic order.", "r²SCAN's large moments on Mn made several metals' volumes over 5% too large in our tests."], "caution": "Some of these results are doubtful; see the notes after them.", "structure": {"cell": {"a": 4.218, "b": 7.011, "c": 5.185}, "sites": [["Y", "2a", 0, 0.1793, 0], ["Mn", "2a", 0, 0.3871, 0.4905], ["Mn", "2b", 0.5, 0.4934, 0.7939], ["Al", "2b", 0.5, 0.162, 0.5269]], "relaxed_in": "r²SCAN", "starting_structure": "a calculated one from the Alexandria database"}, "values": {"magnetic_order": "antiferromagnetic", "kind_of_order_is_decided_in_this_method": true, "net_moment_μB_per_formula_unit": 0.0, "site_moments_μB": {"Mn2": [3.46, -3.46], "Mn1": [3.4, -3.4], "Al": [0.05, -0.05]}, "list_of_orders": [{"order": "spins opposed in none of the Mn2–Mn2 pairs at 2.52 Å, all of the Mn1–Mn2 pairs at 2.53 Å, none of the Mn1–Mn1 pairs at 2.88 Å, none of the Mn2–Mn2 pairs at 4.17 Å and all of the Mn1–Mn1 pairs at 6.23 Å", "energy_meV_per_magnetic_atom": -27}, {"order": "spins opposed in none of the Mn2–Mn2 pairs at 2.52 Å, all of the Mn1–Mn2 pairs at 2.53 Å, none of the Mn1–Mn1 pairs at 2.88 Å, none of the Mn2–Mn2 pairs at 4.17 Å and none of the Mn1–Mn1 pairs at 6.23 Å", "energy_meV_per_magnetic_atom": 0}, {"order": "spins opposed in all of the Mn2–Mn2 pairs at 2.52 Å, half of the Mn1–Mn2 pairs at 2.53 Å, none of the Mn1–Mn1 pairs at 2.88 Å, all of the Mn2–Mn2 pairs at 4.17 Å and none of the Mn1–Mn1 pairs at 6.23 Å", "energy_meV_per_magnetic_atom": 6.7}, {"order": "the ground state's order (spins opposed in all of the Mn2–Mn2 pairs at 2.52 Å, half of the Mn1–Mn2 pairs at 2.53 Å, all of the Mn1–Mn1 pairs at 2.88 Å, none of the Mn2–Mn2 pairs at 4.17 Å and none of the Mn1–Mn1 pairs at 6.23 Å)", "energy_meV_per_magnetic_atom": 62}]}, "ground_state": {"method": "r²SCAN", "program": "dft", "energy_above_hull_meV_per_atom": 48}, "notes_on_the_results": {"notes": ["By their coarse meshes of k-points, the list's energies can be several meV off.", "The crystal's relaxation began in space group Pmma with 8 atoms in the primitive cell, and didn't keep that symmetry.", "Spins are opposed in all of the Mn1–Mn2 pairs at 2.49 Å and in all of the Mn2–Mn2 pairs at 2.59 Å.", "This is the lowest state found from 23 collinear starts. The list's distances and energies, per Mn, are from rougher runs with fewer k-points, on the structure relaxed from parallel spins. With the two compared states relaxed and with the full k-points, this state lies 70 meV per Mn below the state that parallel spins led to. The order that is lowest in the list was relaxed too, and ended clearly higher. Some spins of a parallel start turned over by themselves, so there is no relaxed parallel state to compare with. The list leaves out further states, from +20 up.", "This order ends lower than in the list, after a relaxation that strains the crystal by up to 2.8% and shifts atoms by up to 0.16 Å."]}}